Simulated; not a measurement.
{"formula": "Cs2Pb2Te3", "space_group": "C2/c", "property": "Bader charges", "method": {"name": "r²SCAN+rVV10, with Bader's analysis of the density", "program": "our DFT code", "known_error": "In our tests on over 100 crystals, our DFT code's and VASP's mean charges of an element differed by 0.01 e in the median, and by about 0.3 e at most, in perchlorates, where our DFT code's match a calculation with all the electrons."}, "notes": ["Sites are numbered by element in the order of the structure's list, and are given only where an element's atoms differ by 0.05 e or more.", "A Bader charge is not an oxidation state: in a salt it's usually smaller, and in an alloy it also counts how the atoms share the space.", "Our own script averages the atoms' charges, and gives any maximum of the density on a bond between two like atoms of a non-metal or metalloid to those atoms.", "The values leave out spin–orbit coupling.", "The remaining notes are on the crystal's structure and ground state.", "The ground state's two gaps alone don't show whether spin–orbit coupling has inverted the bands.", "Without spin–orbit coupling, the gap in r²SCAN+rVV10 of a compound of Pb, Bi or Po can be far wider than the real one, as it is in PbTe and Bi₂Te₃.", "With spin–orbit coupling a gap in r²SCAN+rVV10 is usually too narrow, unless the bands are inverted, so it needn't be nearer the real one than the gap without."], "values": {"mean_charges_e": {"Cs": 0.76, "Pb": 0.66, "Te": -0.94}, "charges_of_unlike_sites_e": {"Te1": -0.9, "Te2": -0.96}, "mean_basin_volumes_Å3": {"Cs": 40.5, "Pb": 31.7, "Te": 50.1}}, "structure": {"cell": {"a": 14.426, "b": 10.288, "c": 8.373, "beta": 106.09}, "sites": [["Cs", "8f", 0.0907, 0.2019, 0.0437], ["Pb", "8f", 0.173, 0.4248, 0.5562], ["Te", "4e", 0, 0.4919, 0.25], ["Te", "8f", 0.1786, 0.1415, 0.6556]], "relaxed_in": "r²SCAN+rVV10", "starting_structure": "a calculated one from the Open Quantum Materials Database"}, "ground_state": {"method": "r²SCAN+rVV10", "program": "our DFT code", "energy_above_hull_meV_per_atom": 4, "magnetic_order": "none"}, "run_times": {"this_property": ["Our DFT code, r²SCAN+rVV10 single point with Bader charges (14 atoms, 75 k-points): 11 s on 16 vCPUs (AMD EPYC)."]}}